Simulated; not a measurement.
{"series": "XPS lines: the dangling bond left at site 196 in a stack of amorphous HfO₂ on monolayer MoS₂, and in stacks of the same bonding, by the sheet's metal", "what_changes": "the sheet's metal. The atom with the hole differs too, as each member says", "about": "These values are gathered from the members' own records, and the series may have further members that aren't given here. A pair of members is compared in the methods that have both. The methods disagree on it if two put it in opposite orders, each by more than any stated margin, and it's otherwise too close to tell if one is within that margin. Signs are counted likewise. A percentage is null where the mean size is within the margin. Agreement between methods doesn't show that they're right.", "quantities": [{"quantity": "the change that the defect makes in an atom's O 1s binding energy, in eV, with the defect in charge +1", "methods_and_checks": [{"for": ["Mo: a dangling bond on O, backed by three Hf (built at H196), 1.5 Å into the amorphous HfO₂ from interface 2: O131, 1.5 Å from the defect's centre, with bonds to three Hf and one O", "Mo: a dangling bond on O, backed by three Hf (built at H196), 1.5 Å into the amorphous HfO₂ from interface 2: O189, 0.0 Å from the defect's centre, with bonds to two Hf and one O"], "about": "XPS binding energies by ΔSCF in VASP 6.6.1, with plane waves to 420 eV and PAW potentials, in the screened hybrid HSE06, the meta-GGA r²SCAN and the GGA PBEsol, each self-consistent. A binding energy is the total energy with one core electron taken from one atom, less the ground state's, with the atoms held. The valence electrons relax about the hole. The hole is spherical and has no spin, and the other core electrons are frozen, so there are no multiplets, spin–orbit splittings, satellites or widths. The structures were relaxed beforehand in our DFT code's HSE06 with D3(BJ). The runs have the one k-point (¼, ¼, ¼). The electron leaves the cell, and the hole's periodic images are removed by this study's own solution of Komsa and Pasquarello's model, with the layers' calculated optical permittivities. That leaves a lone hole at its nearest interface, with the thick layer on each side going on for ever, and with any layer of under 8.5 Å between them as it is. No layer has free carriers. That model has 0.9 Å of vacuum on each side of the monolayer, which best fitted the calculated potential about holes in such stacks. The defect has the lowest form that a search found near its site, from starts that were built by rule or proposed by learned potentials. It's named as it was built, and its bonds show what it became. Only a few of the added and near atoms have a hole. Most near ones were picked for a bond to an added atom or for the largest change of their potential in our DFT code, so they aren't typical. Each charge has the spin that a search for lower electronic states found in our DFT code, and keeps it with the hole. Of the charges that stayed at the defect, those given are up to three that HSE06 has lowest as the Fermi level crosses the gap of monolayer MoS₂, with the one at its top, and the neutral one of a bare O vacancy. None under −4 was tried, and those over +4 only for some impurities and added protons. The defect's own images are removed by that model too, with static permittivities, and its cell is lined up with the clean stack at the far atoms. Each binding energy is calculated as a difference from the same line in a gas, and put on an absolute scale by the measured O 1s at 539.9 eV in H₂O (as given in Huang, J. Chem. Theory Comput., 20, 7990, 2024). A shift uses no measured value. The valence edge of monolayer MoS₂ is the lone sheet's, at the layer's middle in the clean stack, in each functional's own bands, and a crystal's includes spin–orbit coupling. Its distance from this cell's last filled level is our DFT code's, with r²SCAN's for PBEsol. A measurement from the Fermi level is higher by that level's height over the edge. Against measurements, this study's HSE06 values (r²SCAN's at metals) were off on average by 0.32 eV (28.4%) in 55 shifts of atoms at interfaces or defects (with the right sign in 50 of the 51 of 0.3 eV or more), 0.33 eV (12.1%) in 16 shifts between layers (with the right sign in 16 of the 16 of 0.3 eV or more) and 0.42 eV (42% of a typical shift of 1 eV) in 38 lines counted from another element's or from a metal's Fermi level. Our marks are 25% with nine right signs in ten for each of the first two groups, and 0.5 eV for the third. By those, the first misses. Without GeO₂'s values, whose miss led us to change Ge's PAW file, the first group was 0.29 eV (26.6%) off, and the first misses. 49 more measured values have no calculated one. A measured peak's assignment to a bonding is itself often inferred, and some were measured on another shell, as Ga's and Ge's 3d. Of the shifts in the first two groups, O's 12 were 0.50 eV (32.1%) off. As a test of the frozen core, HSE06's shifts between gas molecules were set against all-electron ΔSCF in PySCF: O 1s was, on average over 15 shifts, 0.02 eV (1%) off. Each value is one atom's, in one small model, and atoms of one bonding differ by a few tenths of an eV in a glass. The core is frozen but for the hole."}, {"for": ["W: a dangling bond on O, backed by three Hf (built at H196), 1.5 Å into the amorphous HfO₂ from interface 2: O131, 1.5 Å from the defect's centre, with bonds to three Hf and one O", "W: a dangling bond on O, backed by three Hf (built at H196), 1.5 Å into the amorphous HfO₂ from interface 2: O189, 0.0 Å from the defect's centre, with bonds to two Hf and one O"], "about": "XPS binding energies by ΔSCF in VASP 6.6.1, with plane waves to 420 eV and PAW potentials, in the screened hybrid HSE06, the meta-GGA r²SCAN and the GGA PBEsol, each self-consistent. A binding energy is the total energy with one core electron taken from one atom, less the ground state's, with the atoms held. The valence electrons relax about the hole. The hole is spherical and has no spin, and the other core electrons are frozen, so there are no multiplets, spin–orbit splittings, satellites or widths. The structures were relaxed beforehand in our DFT code's HSE06 with D3(BJ). The runs have the one k-point (¼, ¼, ¼). The electron leaves the cell, and the hole's periodic images are removed by this study's own solution of Komsa and Pasquarello's model, with the layers' calculated optical permittivities. That leaves a lone hole at its nearest interface, with the thick layer on each side going on for ever, and with any layer of under 8.5 Å between them as it is. No layer has free carriers. That model has 0.9 Å of vacuum on each side of the monolayer, which best fitted the calculated potential about holes in such stacks. The defect has the lowest form that a search found near its site, from starts that were built by rule or proposed by learned potentials. It's named as it was built, and its bonds show what it became. Only a few of the added and near atoms have a hole. Most near ones were picked for a bond to an added atom or for the largest change of their potential in our DFT code, so they aren't typical. Each charge has the spin that a search for lower electronic states found in our DFT code, and keeps it with the hole. Of the charges that stayed at the defect, those given are up to three that HSE06 has lowest as the Fermi level crosses the gap of monolayer WS₂, with the one at its top, and the neutral one of a bare O vacancy. None under −4 was tried, and those over +4 only for some impurities and added protons. The defect's own images are removed by that model too, with static permittivities, and its cell is lined up with the clean stack at the far atoms. Each binding energy is calculated as a difference from the same line in a gas, and put on an absolute scale by the measured O 1s at 539.9 eV in H₂O (as given in Huang, J. Chem. Theory Comput., 20, 7990, 2024). A shift uses no measured value. The valence edge of monolayer WS₂ is the lone sheet's, at the layer's middle in the clean stack, in each functional's own bands, and a crystal's includes spin–orbit coupling. Its distance from this cell's last filled level is our DFT code's, with r²SCAN's for PBEsol. A measurement from the Fermi level is higher by that level's height over the edge. Against measurements, this study's HSE06 values (r²SCAN's at metals) were off on average by 0.32 eV (28.4%) in 55 shifts of atoms at interfaces or defects (with the right sign in 50 of the 51 of 0.3 eV or more), 0.33 eV (12.1%) in 16 shifts between layers (with the right sign in 16 of the 16 of 0.3 eV or more) and 0.42 eV (42% of a typical shift of 1 eV) in 38 lines counted from another element's or from a metal's Fermi level. Our marks are 25% with nine right signs in ten for each of the first two groups, and 0.5 eV for the third. By those, the first misses. Without GeO₂'s values, whose miss led us to change Ge's PAW file, the first group was 0.29 eV (26.6%) off, and the first misses. 49 more measured values have no calculated one. A measured peak's assignment to a bonding is itself often inferred, and some were measured on another shell, as Ga's and Ge's 3d. Of the shifts in the first two groups, O's 12 were 0.50 eV (32.1%) off. As a test of the frozen core, HSE06's shifts between gas molecules were set against all-electron ΔSCF in PySCF: O 1s was, on average over 15 shifts, 0.02 eV (1%) off. Each value is one atom's, in one small model, and atoms of one bonding differ by a few tenths of an eV in a glass. The core is frozen but for the hole."}], "members": [{"member": "Mo: a dangling bond on O, backed by three Hf (built at H196), 1.5 Å into the amorphous HfO₂ from interface 2: O131, 1.5 Å from the defect's centre, with bonds to three Hf and one O", "note": "With the defect in charge +1, the defect has rebonded, and left the site at which it was built.", "HSE06": 3.52, "r²SCAN": 3.26, "PBEsol": 3.07}, {"member": "Mo: a dangling bond on O, backed by three Hf (built at H196), 1.5 Å into the amorphous HfO₂ from interface 2: O189, 0.0 Å from the defect's centre, with bonds to two Hf and one O", "note": "With the defect in charge +1, the defect has rebonded, and left the site at which it was built.", "HSE06": 1.59, "r²SCAN": 1.27, "PBEsol": 1.19}, {"member": "W: a dangling bond on O, backed by three Hf (built at H196), 1.5 Å into the amorphous HfO₂ from interface 2: O131, 1.5 Å from the defect's centre, with bonds to three Hf and one O", "note": "With the defect in charge +1, the defect has rebonded, and left the site at which it was built.", "HSE06": 3.51, "r²SCAN": 3.21}, {"member": "W: a dangling bond on O, backed by three Hf (built at H196), 1.5 Å into the amorphous HfO₂ from interface 2: O189, 0.0 Å from the defect's centre, with bonds to two Hf and one O", "note": "With the defect in charge +1, the defect has rebonded, and left the site at which it was built.", "r²SCAN": 1.21}], "agreement": {"margin": 0.1, "all methods": {"on_each_member's_sign": {"agree": 3, "disagree": 0}, "on_each_pair's_order": {"agree": 2, "disagree": 0, "too_close_to_tell": 1}}, "HSE06 against r²SCAN": {"on_each_member's_sign": {"agree": 3, "disagree": 0}, "on_each_pair's_order": {"agree": 2, "disagree": 0, "too_close_to_tell": 1}, "mean_difference": 0.293, "mean_absolute_difference_as_percent_of_the_mean_size": 11.4, "mean_absolute_difference_in_changes_between_members_as_percent_of_their_mean_size": 3.0}, "PBEsol against r²SCAN": {"on_each_member's_sign": {"agree": 2, "disagree": 0}, "on_each_pair's_order": {"agree": 1, "disagree": 0}, "mean_difference": -0.135, "mean_absolute_difference_as_percent_of_the_mean_size": 6.0, "mean_absolute_difference_in_changes_between_members_as_percent_of_their_mean_size": 5.5}}}, {"quantity": "the change that the defect makes in an atom's O 1s binding energy, in eV, with the defect in charge −1", "methods_and_checks": [{"for": ["Mo: a dangling bond on O, backed by three Hf (built at H196), 1.5 Å into the amorphous HfO₂ from interface 2: O131, 2.4 Å from the defect's centre, with bonds to three Hf", "Mo: a dangling bond on O, backed by three Hf (built at H196), 1.5 Å into the amorphous HfO₂ from interface 2: O189, 0.0 Å from the defect's centre, with bonds to three Hf"], "about": "XPS binding energies by ΔSCF in VASP 6.6.1, with plane waves to 420 eV and PAW potentials, in the screened hybrid HSE06, the meta-GGA r²SCAN and the GGA PBEsol, each self-consistent. A binding energy is the total energy with one core electron taken from one atom, less the ground state's, with the atoms held. The valence electrons relax about the hole. The hole is spherical and has no spin, and the other core electrons are frozen, so there are no multiplets, spin–orbit splittings, satellites or widths. The structures were relaxed beforehand in our DFT code's HSE06 with D3(BJ). The runs have the one k-point (¼, ¼, ¼). The electron leaves the cell, and the hole's periodic images are removed by this study's own solution of Komsa and Pasquarello's model, with the layers' calculated optical permittivities. That leaves a lone hole at its nearest interface, with the thick layer on each side going on for ever, and with any layer of under 8.5 Å between them as it is. No layer has free carriers. That model has 0.9 Å of vacuum on each side of the monolayer, which best fitted the calculated potential about holes in such stacks. The defect has the lowest form that a search found near its site, from starts that were built by rule or proposed by learned potentials. It's named as it was built, and its bonds show what it became. Only a few of the added and near atoms have a hole. Most near ones were picked for a bond to an added atom or for the largest change of their potential in our DFT code, so they aren't typical. Each charge has the spin that a search for lower electronic states found in our DFT code, and keeps it with the hole. Of the charges that stayed at the defect, those given are up to three that HSE06 has lowest as the Fermi level crosses the gap of monolayer MoS₂, with the one at its top, and the neutral one of a bare O vacancy. None under −4 was tried, and those over +4 only for some impurities and added protons. The defect's own images are removed by that model too, with static permittivities, and its cell is lined up with the clean stack at the far atoms. Each binding energy is calculated as a difference from the same line in a gas, and put on an absolute scale by the measured O 1s at 539.9 eV in H₂O (as given in Huang, J. Chem. Theory Comput., 20, 7990, 2024). A shift uses no measured value. The valence edge of monolayer MoS₂ is the lone sheet's, at the layer's middle in the clean stack, in each functional's own bands, and a crystal's includes spin–orbit coupling. Its distance from this cell's last filled level is our DFT code's, with r²SCAN's for PBEsol. A measurement from the Fermi level is higher by that level's height over the edge. Against measurements, this study's HSE06 values (r²SCAN's at metals) were off on average by 0.32 eV (28.4%) in 55 shifts of atoms at interfaces or defects (with the right sign in 50 of the 51 of 0.3 eV or more), 0.33 eV (12.1%) in 16 shifts between layers (with the right sign in 16 of the 16 of 0.3 eV or more) and 0.42 eV (42% of a typical shift of 1 eV) in 38 lines counted from another element's or from a metal's Fermi level. Our marks are 25% with nine right signs in ten for each of the first two groups, and 0.5 eV for the third. By those, the first misses. Without GeO₂'s values, whose miss led us to change Ge's PAW file, the first group was 0.29 eV (26.6%) off, and the first misses. 49 more measured values have no calculated one. A measured peak's assignment to a bonding is itself often inferred, and some were measured on another shell, as Ga's and Ge's 3d. Of the shifts in the first two groups, O's 12 were 0.50 eV (32.1%) off. As a test of the frozen core, HSE06's shifts between gas molecules were set against all-electron ΔSCF in PySCF: O 1s was, on average over 15 shifts, 0.02 eV (1%) off. Each value is one atom's, in one small model, and atoms of one bonding differ by a few tenths of an eV in a glass. The core is frozen but for the hole."}, {"for": ["W: a dangling bond on O, backed by three Hf (built at H196), 1.6 Å into the amorphous HfO₂ from interface 2: O131, 2.4 Å from the defect's centre, with bonds to three Hf", "W: a dangling bond on O, backed by three Hf (built at H196), 1.6 Å into the amorphous HfO₂ from interface 2: O189, 0.0 Å from the defect's centre, with bonds to three Hf"], "about": "XPS binding energies by ΔSCF in VASP 6.6.1, with plane waves to 420 eV and PAW potentials, in the screened hybrid HSE06, the meta-GGA r²SCAN and the GGA PBEsol, each self-consistent. A binding energy is the total energy with one core electron taken from one atom, less the ground state's, with the atoms held. The valence electrons relax about the hole. The hole is spherical and has no spin, and the other core electrons are frozen, so there are no multiplets, spin–orbit splittings, satellites or widths. The structures were relaxed beforehand in our DFT code's HSE06 with D3(BJ). The runs have the one k-point (¼, ¼, ¼). The electron leaves the cell, and the hole's periodic images are removed by this study's own solution of Komsa and Pasquarello's model, with the layers' calculated optical permittivities. That leaves a lone hole at its nearest interface, with the thick layer on each side going on for ever, and with any layer of under 8.5 Å between them as it is. No layer has free carriers. That model has 0.9 Å of vacuum on each side of the monolayer, which best fitted the calculated potential about holes in such stacks. The defect has the lowest form that a search found near its site, from starts that were built by rule or proposed by learned potentials. It's named as it was built, and its bonds show what it became. Only a few of the added and near atoms have a hole. Most near ones were picked for a bond to an added atom or for the largest change of their potential in our DFT code, so they aren't typical. Each charge has the spin that a search for lower electronic states found in our DFT code, and keeps it with the hole. Of the charges that stayed at the defect, those given are up to three that HSE06 has lowest as the Fermi level crosses the gap of monolayer WS₂, with the one at its top, and the neutral one of a bare O vacancy. None under −4 was tried, and those over +4 only for some impurities and added protons. The defect's own images are removed by that model too, with static permittivities, and its cell is lined up with the clean stack at the far atoms. Each binding energy is calculated as a difference from the same line in a gas, and put on an absolute scale by the measured O 1s at 539.9 eV in H₂O (as given in Huang, J. Chem. Theory Comput., 20, 7990, 2024). A shift uses no measured value. The valence edge of monolayer WS₂ is the lone sheet's, at the layer's middle in the clean stack, in each functional's own bands, and a crystal's includes spin–orbit coupling. Its distance from this cell's last filled level is our DFT code's, with r²SCAN's for PBEsol. A measurement from the Fermi level is higher by that level's height over the edge. Against measurements, this study's HSE06 values (r²SCAN's at metals) were off on average by 0.32 eV (28.4%) in 55 shifts of atoms at interfaces or defects (with the right sign in 50 of the 51 of 0.3 eV or more), 0.33 eV (12.1%) in 16 shifts between layers (with the right sign in 16 of the 16 of 0.3 eV or more) and 0.42 eV (42% of a typical shift of 1 eV) in 38 lines counted from another element's or from a metal's Fermi level. Our marks are 25% with nine right signs in ten for each of the first two groups, and 0.5 eV for the third. By those, the first misses. Without GeO₂'s values, whose miss led us to change Ge's PAW file, the first group was 0.29 eV (26.6%) off, and the first misses. 49 more measured values have no calculated one. A measured peak's assignment to a bonding is itself often inferred, and some were measured on another shell, as Ga's and Ge's 3d. Of the shifts in the first two groups, O's 12 were 0.50 eV (32.1%) off. As a test of the frozen core, HSE06's shifts between gas molecules were set against all-electron ΔSCF in PySCF: O 1s was, on average over 15 shifts, 0.02 eV (1%) off. Each value is one atom's, in one small model, and atoms of one bonding differ by a few tenths of an eV in a glass. The core is frozen but for the hole."}], "members": [{"member": "Mo: a dangling bond on O, backed by three Hf (built at H196), 1.5 Å into the amorphous HfO₂ from interface 2: O131, 2.4 Å from the defect's centre, with bonds to three Hf", "HSE06": -0.22, "r²SCAN": -0.2, "PBEsol": -0.17}, {"member": "Mo: a dangling bond on O, backed by three Hf (built at H196), 1.5 Å into the amorphous HfO₂ from interface 2: O189, 0.0 Å from the defect's centre, with bonds to three Hf", "HSE06": -2.46, "r²SCAN": -2.44, "PBEsol": -2.23}, {"member": "W: a dangling bond on O, backed by three Hf (built at H196), 1.6 Å into the amorphous HfO₂ from interface 2: O131, 2.4 Å from the defect's centre, with bonds to three Hf", "HSE06": -0.22, "r²SCAN": -0.2, "PBEsol": -0.17}, {"member": "W: a dangling bond on O, backed by three Hf (built at H196), 1.6 Å into the amorphous HfO₂ from interface 2: O189, 0.0 Å from the defect's centre, with bonds to three Hf", "HSE06": -2.46, "r²SCAN": -2.44, "PBEsol": -2.24}], "agreement": {"margin": 0.1, "all methods": {"on_each_member's_sign": {"agree": 4, "disagree": 0}, "on_each_pair's_order": {"agree": 4, "disagree": 0, "too_close_to_tell": 2}}, "r²SCAN against HSE06": {"on_each_member's_sign": {"agree": 4, "disagree": 0}, "on_each_pair's_order": {"agree": 4, "disagree": 0, "too_close_to_tell": 2}, "mean_difference": 0.02, "mean_absolute_difference_as_percent_of_the_mean_size": 1.5, "mean_absolute_difference_in_changes_between_members_as_percent_of_their_mean_size": 0.0}, "PBEsol against HSE06": {"on_each_member's_sign": {"agree": 4, "disagree": 0}, "on_each_pair's_order": {"agree": 4, "disagree": 0, "too_close_to_tell": 2}, "mean_difference": 0.137, "mean_absolute_difference_as_percent_of_the_mean_size": 10.3, "mean_absolute_difference_in_changes_between_members_as_percent_of_their_mean_size": 7.9}}}]}